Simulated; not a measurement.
{"formula": "Dy3AlC", "space_group": "Pm-3m", "property": "Seebeck coefficient against doping and temperature", "of": {"carriers": "holes"}, "method": {"name": "Boltzmann equation at a constant relaxation time, on r²SCAN's bands with spin–orbit coupling", "program": "VASP 6.6.1 and BoltzTraP2 26.3.1", "known_error": "In our tests on six undoped semimetals at 300 K, it had the wrong sign in four, and missed the measured coefficients by 9 to 177 μV/K. In later tests with our DFT code on ScAs and WSi₂, whose bands overlap by over 1 eV, it had the right signs, and missed their small coefficients by up to 7 μV/K. Our only test on a doped crystal whose bands overlap by over 0.1 eV in r²SCAN was Cu₃SbSe₄, which is really a semiconductor, and there it missed measured coefficients by up to 340 μV/K."}, "notes": ["The bands are VASP's, with its own PAW files, since our DFT code can't give spin–orbit coupling with the PAW files that we made to hold 4f in the core. So their gap without the coupling can differ from the ground state's.", "BoltzTraP2 interpolated the bands from 142 k-points that symmetry leaves distinct, and misses further points near the edges by about 1 meV.", "Each mass is that of one parabolic band with as many holes and the same conductivity or Seebeck coefficient. Those are of the holes alone, and count the undoped crystal's own among them.", "While one sign of carrier conducts, the coefficient depends on how the relaxation time changes with energy, and not on its length. The second set of values has scattering in proportion to the density of states, which in doped crystals missed measurements by more, nearly always falling short, and sometimes had the wrong sign. Among undoped semimetals it had the measured sign in CoSi, NbP, NbAs, TaAs and ScAs, but on r²SCAN's bands not in Fe₂VAl.", "Doping only moves the Fermi level in the static crystal's bands, which is crude at 10²¹ per cm³. Phonon drag and polarons are left out, and whether the crystal can be so doped or so heated isn't calculated.", "The remaining notes are on the crystal's structure and ground state.", "Dy is calculated as trivalent, with its 4f electrons held in the core, so their moment and levels are left out. Its PAW file is pslibrary's, regenerated with an added f projector that was set by agreement with VASP."], "caution": "Some of these results are doubtful; see the notes after them.", "structure": {"cell": {"a": 4.871}, "sites": [["Dy", "3c", 0, 0.5, 0.5], ["Al", "1a", 0, 0, 0], ["C", "1b", 0.5, 0.5, 0.5]], "relaxed_in": "r²SCAN", "starting_structure": "a calculated one from the Materials Project"}, "values": {"net_doping_per_cm3": [1e+18, 1e+19, 1e+20, 1e+21], "seebeck_coefficient_microvolt_per_K": {"300 K": [-29, -26, 10, 55], "600 K": [-20, -18, 5, 93], "900 K": [-18, -16, -2, 92]}, "seebeck_coefficient_with_scattering_by_density_of_states_microvolt_per_K": {"300 K": [-15, -14, 4, 7], "600 K": [-25, -24, -14, 10], "900 K": [-45, -45, -40, -11]}, "conductivity_over_relaxation_time_1e18_per_ohm_m_s": {"300 K": [10, 9.9, 9.8, 32], "600 K": [16, 16, 16, 30], "900 K": [24, 24, 24, 30]}, "undoped_seebeck_coefficient_microvolt_per_K": {"300 K": -30, "600 K": -21, "900 K": -18}, "undoped_seebeck_coefficient_with_scattering_by_density_of_states_microvolt_per_K": {"300 K": -16, "600 K": -25, "900 K": -45}, "undoped_conductivity_over_relaxation_time_1e18_per_ohm_m_s": {"300 K": 10, "600 K": 16, "900 K": 24}, "undoped_carriers_of_each_sign_per_cm3": {"300 K": 9.5e+19, "600 K": 2e+20, "900 K": 3.7e+20}, "fermi_level_below_the_valence_band_top_eV": {"300 K": [0.02, 0.03, 0.05, 0.2], "600 K": [0.03, 0.03, 0.04, 0.17], "900 K": [0.02, 0.02, 0.03, 0.13]}, "conductivity_mass_in_electron_masses": {"300 K": [0.94, 0.94, 0.9, 0.88], "600 K": [0.91, 0.91, 0.91, 1.0], "900 K": [1.1, 1.1, 1.1, 1.2]}, "seebeck_mass_in_electron_masses": {"300 K": [2.1, 2.1, 2.0, 1.9], "600 K": [1.9, 1.9, 1.9, 2.1], "900 K": [2.2, 2.2, 2.2, 2.4]}, "highest_power_factor_over_relaxation_time_1e10_W_per_m_K2_s": {"300 K": 9.5, "600 K": 26, "900 K": 26}, "doping_at_that_power_factor_per_cm3": {"300 K": 1e+21, "600 K": 1e+21, "900 K": 1e+21}, "seebeck_coefficient_at_that_power_factor_microvolt_per_K": {"300 K": 55, "600 K": 93, "900 K": 92}, "overlap_of_these_bands_eV": 0.13}, "ground_state": {"method": "r²SCAN", "program": "our DFT code", "energy_above_hull_meV_per_atom": 0, "magnetic_order_without_4f_moments": "none"}, "notes_on_the_results": {"notes": ["The undoped crystal's own electrons and holes change the coefficient by 10 μV/K or more up to 10²⁰ per cm³ at 300 K, up to 10²¹ at 600 K and up to 10²¹ at 900 K, and the second set's often at heavier doping and lower temperature too. Those values, of which some even have their sign reversed, hang on the overlap, and on giving electrons and holes the same relaxation time. r²SCAN can close a real gap. In our DFT code and without spin–orbit coupling, HSE06 gives these bands no gap.", "The bands have an overlap of 0.13 eV, against an overlap of 0.14 eV without spin–orbit coupling. A narrow gap or an overlap can change much with the method, and these results with it. The 4f electrons of Dy are held in the core. That leaves out their moments, which would scatter the carriers, and their levels, which may lie in the gap and trap them.", "Within 0.3 eV of their top, the valence bands have maxima at Γ (one valley), at Γ (one valley, 0.02 eV lower), at R (one valley, 0.18 eV lower) and at a point near k = (0.06, 0.06, 0.06) (one valley, 0.29 eV lower). Here k is in the reciprocal axes of the conventional cell. Valleys with a barrier of under 15 meV between them count as one.", "If the real crystal has a gap, even HSE06 may leave it too narrow or closed, since the structure was relaxed without one, which can move the bonds that set it.", "The undoped values hang on the overlap, and the coefficient above all on the assumption that electrons and holes have the same relaxation time.", "The highest power factor is sought among the dopings of 10¹⁷ to 10²¹ per cm³ that give the coefficient the carriers' own sign, and leave the Fermi level within 0.5 eV of the overlap. At 300, 600 and 900 K it is still rising at one of those limits. At 300, 600 and 900 K its coefficient is under 100 μV/K in size, so the carriers' own conduction of heat would leave a poor thermoelectric.", "The remaining notes are on the crystal's structure and ground state.", "The ground state's bands, in r²SCAN, touch or overlap only slightly, and that functional can close a real gap."]}, "run_times": {"this_property": ["VASP, r²SCAN single point, 2 runs (5 atoms): 34 s (54 k-points, light settings) and 58 s (500 k-points) on 4 vCPUs (AMD EPYC).", "VASP, r²SCAN single point with band energies (5 atoms, 500 k-points, bands at 234 k-points): 4.9 min on 4 vCPUs (AMD EPYC).", "VASP, r²SCAN+SOC single point with band energies, 4 runs (5 atoms, 500 k-points): from 3.5 min (bands at 19 k-points) to 5.3 min (bands at 64 k-points) on 16 vCPUs, summing to 17 min.", "BoltzTraP2, band interpolation and Boltzmann transport (5 atoms, 8 bands, 142 irreducible k-points): 10 s on 4 vCPUs (AMD EPYC).", "BoltzTraP2, band interpolation and search for valleys (5 atoms, 8 bands, 142 irreducible k-points): 9 s on 4 vCPUs (AMD EPYC).", "Together these used 5.0 vCPU-hours."]}}